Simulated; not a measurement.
{"formula": "KTlSO4", "space_group": "P2_1/m", "property": "orbital make-up of the electronic states", "method": {"name": "r²SCAN, with Löwdin's projections of the states", "program": "our DFT code", "known_error": "In our tests on 61 crystals, our DFT code and VASP agreed within 0.05 eV on a centre and 1 point on a share nine times in ten, but another choice of orbitals often changes a share by 10 to 60% of itself, and typically moves a centre by 0.1 eV, or by 0.3 for an early metal's d and 0.7 for a metal's p."}, "notes": ["Our DFT code projects the states on free atoms' orbitals, made orthogonal by Löwdin's method, and our own script averages over energy, so counts and shares are approximate.", "A shell's centre is the mean energy of the middle 80% of its filled states, over all its element's atoms, and its marks are the means around their 10% and 90% points. Its count includes its share of the bonds, so a formally empty shell has one too.", "What a shell has below the lowest energy that is counted, as in the 2s bands of N, O and F, is left out, so its count can be short.", "Energies are from the valence-band top, and states are counted down to −12 eV, or −17 for K 3p and Tl 6s. A shell may have gaps between its marks, so its centre is a mean and needn't be a level. Weight in a distant band can pull a mark far out, and the centre too.", "The shares of the highest filled and the lowest empty state are means over any states that are degenerate with them. Those within 0.3 eV can differ, since a flatter band nearby can outweigh that state.", "The rest of the states lies in shells that aren't named, such as most elements' outer s, or in no orbital, as between the atoms. Most metals' empty p shells aren't projected on, so their neighbours' counts and shares take in part of that weight.", "These states are calculated without spin–orbit coupling, which would split Tl 6p.", "The remaining notes are on the crystal's structure and ground state.", "The gap in r²SCAN is typically 20 to 30% too narrow, by our tests.", "With spin–orbit coupling a gap in r²SCAN is usually too narrow, so it needn't be nearer the real one than the gap without."], "structure": {"cell": {"a": 5.721, "b": 5.734, "c": 8.055, "beta": 107.88}, "sites": [["K", "2e", 0.2061, 0.25, 0.0112], ["Tl", "2e", 0.319, 0.25, 0.5633], ["S", "2e", 0.8035, 0.25, 0.2214], ["O", "2e", 0.5995, 0.25, 0.2984], ["O", "2e", 0.7056, 0.25, 0.0278], ["O", "4f", 0.0404, 0.5389, 0.7208]], "relaxed_in": "r²SCAN", "starting_structure": "a calculated one from the Alexandria database"}, "values": {"filled_shells": {"K 3p": {"electrons_per_atom": 6.0, "centre_eV": -11.18, "lower_mark_eV": -11.3, "upper_mark_eV": -11.1}, "Tl 6s": {"electrons_per_atom": 1.9, "centre_eV": -2.17, "lower_mark_eV": -4.2, "upper_mark_eV": -0.4}, "Tl 6p": {"electrons_per_atom": 0.5, "centre_eV": -2.99, "lower_mark_eV": -7.2, "upper_mark_eV": -0.5}, "S 3p": {"electrons_per_atom": 1.2, "centre_eV": -5.64, "lower_mark_eV": -5.8, "upper_mark_eV": -4.7}, "O 2p": {"electrons_per_atom": 4.9, "centre_eV": -2.4, "lower_mark_eV": -6.1, "upper_mark_eV": -0.2}}, "shares_within_0.3_eV_of_the_valence_band_top_percent": {"O 2p": 95, "Tl 6s": 3, "Tl 6p": 1, "the rest": 1}, "shares_within_0.3_eV_of_the_conduction_band_bottom_percent": {"Tl 6p": 76, "O 2p": 5, "S 3p": 1, "Tl 6s": 1, "the rest": 17}, "shares_of_the_highest_filled_state_percent": {"O 2p": 81, "Tl 6s": 17, "the rest": 2}, "shares_of_the_lowest_empty_state_percent": {"Tl 6p": 64, "Tl 6s": 2, "O 2p": 2, "the rest": 32}}, "ground_state": {"method": "r²SCAN", "program": "our DFT code", "energy_above_hull_meV_per_atom": 21, "magnetic_order": "none"}, "notes_on_the_results": {"notes": ["The highest energy at which K 3p holds most of the states is −11.03 eV, and the next band begins 1.90 eV above that."]}, "run_times": {"this_property": ["Our DFT code, r²SCAN single point with density of states (14 atoms, 100 k-points, 800-point k-mesh for the density of states): 18 s on 16 vCPUs (AMD EPYC)."]}}